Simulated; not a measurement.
{"what": "Modifying a surface, as before an etch: added O, on bare Ir(100)", "coverage": "4 O atoms in the cell, which is 3.4 per nm², or 1/4 for each (1×1) cell of the unreconstructed face", "series": "The coverage changes, through 1, 4, 8, 12, 16, 24 and 32 in the cell.", "method": "Plane-wave PAW DFT in our DFT code, with a smooth cutoff centred on 570 eV, a Γ-centred 3×3 mesh, a dipole correction, and Gaussian smearing of 0.2 eV, extrapolated to zero. Slabs and gases were relaxed in r²SCAN+rVV10. RPBE and rev-vdW-DF2 are single points on the r²SCAN+rVV10 structures and lattice, and of those only rev-vdW-DF2 has dispersion. The cell keeps the untreated lattice, so a modified layer can be strained. Energies have no zero-point, thermal or spin–orbit terms, and none is a barrier. Each slab's energy had a search for lower electronic states, spin-polarised ones included. Each gas is the lowest of a few shapes, in each functional's own lowest spin, which needn't be the measured ground state.", "starting_surface": "Ir₈₀, over 117.6 Å². The slab was cut from the bulk crystal, with 5 atomic layers. The lowest 2 are held at the bulk's places. It lacks any reconstruction that needs a larger cell or another number of atoms, which the real clean face can have.", "search": "Basin hopping with short anneals, on the learned potentials PET-MAD-XS and PET-MAD-S (1.6), which have no spin, tried 9,906 structures, with the added atoms on the surface, in its bonds and beneath it. From the lowest, 200 more were tried on another learned potential. The lowest structures with other added elements were also tried here, first on a learned potential. The surface's own atoms could move, but none was added or lost. A structure didn't count if a molecule had come off, if two like added atoms had bonded, if one lay among the held atoms, or if it stood over 6 Å above the starting top. DFT calculated 20 of them and relaxed 12, with PET-MAD-S choosing the optimiser's steps. DFT ranked them without spin, apart from the few that had a search for lower states, and then tried 6 of the others again with spin. The lowest in this cell needn't be the real surface's form, nor one that it can reach.", "known_errors": "This kind's check against measurements passed for structures, and missed for energies and levels. In r²SCAN+rVV10, 25 bond lengths of adatoms on metals, Si and Ge were off by a mean 1.3% (0.03 Å), and the commonest site was right in all 30 layers, though for I on Ni(100) the lowest structure was a rebuilt one, and not the measured overlayer. It overbound H, O, Cl and I on metals by a mean 12% of the bond to the free atom (0.41 eV in 14 cases, against a mark of 8%), and by 28% in the four with a halogen. On those 14, rev-vdW-DF2 erred by 12% and RPBE by 5%. They take the lowest calculated coverage, which can be below the measured one. In r²SCAN+rVV10, eight changes of a work function, ionisation energy or electron affinity were off by a mean 38% (0.51 eV, against a mark of 25%), and 11 of 12 measured signs were right. The largest error was 87% (2.6 eV), for O on diamond, where the search found a rebuilt layer that the real surface needn't have. Against nine measured enthalpies of reactions among main-group gases, the bare electronic energies were off by a mean 2% (0.16 eV) in r²SCAN+rVV10, 8% in RPBE, 5% in rev-vdW-DF2 and 2% in HSE06. Against four of tungsten's fluorides, which also lack spin–orbit coupling, r²SCAN+rVV10 overbound by a mean 7% (0.9 eV). Removal energies haven't been checked against measurements, and aren't etch rates. They can jump by several eV between coverages, with how well the hole heals. Of about 1,600 whose remaining atoms another calculation also reached, a fifth were over 10% lower with the rest in its lowest known form. RPBE's removal energies can be far below the others'. In one test each on Si, TiN and HfO₂, relaxing the slabs in RPBE at its own volume raised them by 1, 5 and 19% (up to 0.65 eV), which closed under a fifth of that difference. A second search, twice as hard and from another seed, ended over 0.05 eV a cell above or below the first in 3 of 78 plain overlayers, and in 33 of 76 rebuilt layers. Those 33 differed by a median 3% of the mean reaction energy (0.04 eV), and four by over 10%. On the same structures and one k-point, VASP differed from our DFT code by a mean 0.7% in both 173 reaction energies (0.01 eV) and 100 removal energies (0.03 eV).", "lowest_structure_in_r²SCAN+rVV10": "The added atoms lie on the surface, and break none of its back bonds.", "reaction_energies_eV (negative is downhill)": [{"reaction": "1/2 O₂(g) → O(surface)", "mean_from_the_starting_surface": {"r²SCAN+rVV10": -2.19, "RPBE": -1.68, "rev-vdW-DF2": -2.11}, "methods_on_its_sign": "they agree", "mean_from_1_to_4_in_the_cell": {"r²SCAN+rVV10": -2.22, "RPBE": -1.69, "rev-vdW-DF2": -2.13}}, {"reaction": "O(g) → O(surface)", "mean_from_the_starting_surface": {"r²SCAN+rVV10": -5.03, "RPBE": -4.57, "rev-vdW-DF2": -5.19}, "methods_on_its_sign": "they agree"}, {"reaction": "H₂O(g) → O(surface) + H₂(g)", "mean_from_the_starting_surface": {"r²SCAN+rVV10": 0.29, "RPBE": 0.68, "rev-vdW-DF2": 0.31}, "methods_on_its_sign": "they agree"}], "taking_off_an_atom": {"about": "The energy to take one atom of the surface into the gas, alone or with ligands from within 5 Å. PET-MAD-S ranked up to 12 unlike atoms that have enough within that reach, mostly with only their own and the nearest others, and DFT relaxed what the easiest of those left behind. That had no further search, so each value is an upper bound on its reaction's energy in this cell. A lone atom was taken from a modified site. Bonds and moves are net changes, since a like atom can drop into the hole. Only these products were tried.", "from_this_surface": [{"leaves_as": "Ir(g)", "its_unpaired_electrons_in_r²SCAN+rVV10": 3, "energy_eV": {"r²SCAN+rVV10": 8.81, "RPBE": 7.25, "rev-vdW-DF2": 8.81}, "methods_on_the_sign": "they agree", "bonds_cut": {"Ir–Ir": 8, "Ir–O": 1}, "atoms_tried": 1, "largest_move_of_the_rest_Å": 0.77}, {"leaves_as": "IrO₂(g)", "its_unpaired_electrons_in_r²SCAN+rVV10": 1, "energy_eV": {"r²SCAN+rVV10": 7.19, "RPBE": 4.93, "rev-vdW-DF2": 6.58}, "methods_on_the_sign": "they agree", "bonds_cut": {"Ir–Ir": 8, "Ir–O": 3}, "its_ligands": "It had 1 of its 2 ligands, and took 1 from other atoms.", "atoms_tried": 1, "largest_move_of_the_rest_Å": 0.17}, {"leaves_as": "IrO₃(g)", "its_unpaired_electrons_in_r²SCAN+rVV10": 1, "energy_eV": {"r²SCAN+rVV10": 7.15, "RPBE": 4.56, "rev-vdW-DF2": 6.46}, "methods_on_the_sign": "they agree", "bonds_cut": {"Ir–Ir": 8, "Ir–O": 5}, "its_ligands": "It had 1 of its 3 ligands, and took 2 from other atoms.", "atoms_tried": 1, "largest_move_of_the_rest_Å": 0.18}], "from_the_starting_surface": [{"leaves_as": "Ir(g)", "its_unpaired_electrons_in_r²SCAN+rVV10": 3, "energy_eV": {"r²SCAN+rVV10": 8.32, "RPBE": 7.08, "rev-vdW-DF2": 8.44}, "methods_on_the_sign": "they agree", "bonds_cut": {"Ir–Ir": 8}, "atoms_tried": 1, "largest_move_of_the_rest_Å": 0.06}]}, "the_modified_layer": {"about": "All in r²SCAN+rVV10, as means over each group. For the surface's own atoms, two numbers are the values before and after the modification. Bonds are judged by distance. A back bond joins two of the starting surface's atoms, other than H and terminal groups, and counts as broken once it's 25% longer or another atom has gone into it. ICOHP (more negative for a stronger covalent bond, and not a bond energy) and the bond order ICOBI come from our DFT code's own, still provisional projection, and compare only between bonds of the same elements. Bader's charges are left out where their basins are in doubt. Löwdin's depend on the projection, and show only trends.", "added_atoms": [{"atoms": "4 O, bonded to 2 Ir", "height_over_those_Å": 1.25, "Bader_charge_e": -0.77, "Löwdin_charge_e": -0.59, "O–Ir": {"length_Å": 1.905, "ICOHP_eV": -4.92, "ICOBI": 0.62}}], "lowest_and_highest_added_atom_over_the_starting_top_Å": [1.36, 1.36], "mean_distance_to_the_nearest_like_added_atom_Å": {"O": 2.84}, "the_surface's_atoms": [{"atoms": "8 Ir, bonded to 1 O of the added atoms", "rise_Å": 0.11, "Bader_charge_e": [-0.06, 0.34], "change_of_Löwdin_charge_e": 0.3, "back_bonds_an_atom": {"before": 8.0, "kept": 8.0}, "kept_back_bonds": {"to": "Ir", "length_Å": [2.673, 2.716], "ICOHP_eV": [-1.62, -1.45], "ICOBI": [0.297, 0.267]}}], "broken_back_bonds_in_the_cell": 0}, "levels_eV": {"work_function_before_and_after": {"r²SCAN+rVV10": [5.73, 6.02], "RPBE": [5.4, 5.67], "rev-vdW-DF2": [5.8, 6.08]}, "its_change": {"r²SCAN+rVV10": 0.29, "RPBE": 0.27, "rev-vdW-DF2": 0.27}}, "other_structures": {"others_that_r²SCAN+rVV10_relaxed_to_within_0.01_to_0.2_eV_a_cell": 5, "some_with_other_sites_or_bonds (which needn't be the next lowest)": [{"r²SCAN+rVV10_energy_above_this_one_eV_a_cell": 0.02, "added_atoms": "4 O bonded to 3 Ir. Broken bonds of the surface's own: 8. New ones: 4."}]}, "structure": {"about": "Relaxed in r²SCAN+rVV10, in Cartesian Å, and without its 32 deepest atoms.", "cell": [[10.844, 0.0, 0.0], [0.0, 10.844, 0.0], [0.0, 0.0, 27.0]], "added": ["O 8.13 4.13 10.94", "O 2.71 4.13 10.94", "O 2.71 1.29 10.94", "O 8.13 1.29 10.94"], "others": ["Ir 6.70 4.12 9.69", "Ir 1.28 4.12 9.69", "Ir 9.57 4.12 9.69", "Ir 4.15 4.12 9.69", "Ir 6.70 1.30 9.69", "Ir 1.28 1.30 9.69", "Ir 9.57 1.30 9.69", "Ir 4.15 1.30 9.69", "Ir 6.77 6.82 9.56", "Ir 9.50 6.82 9.56", "Ir 1.35 6.82 9.56", "Ir 4.08 6.82 9.56", "Ir 6.77 9.44 9.56", "Ir 9.50 9.44 9.56", "Ir 1.35 9.44 9.56", "Ir 4.08 9.44 9.56", "Ir 5.42 2.71 7.85", "Ir 0.00 2.71 7.85", "Ir 5.42 5.40 7.78", "Ir 10.84 5.40 7.78", "Ir 5.42 0.02 7.78", "Ir 10.84 0.02 7.78", "Ir 8.13 2.71 7.78", "Ir 2.71 2.71 7.78", "Ir 8.13 10.82 7.77", "Ir 2.71 10.82 7.77", "Ir 8.13 5.44 7.77", "Ir 2.71 5.44 7.77", "Ir 8.13 8.13 7.74", "Ir 2.71 8.13 7.74", "Ir 5.42 8.13 7.70", "Ir 0.00 8.13 7.70", "Ir 4.06 1.36 5.84", "Ir 6.78 1.36 5.84", "Ir 9.48 1.36 5.84", "Ir 1.36 1.36 5.84", "Ir 4.06 4.06 5.84", "Ir 6.78 4.06 5.84", "Ir 9.48 4.06 5.84", "Ir 1.36 4.06 5.84", "Ir 4.06 9.49 5.82", "Ir 6.78 9.49 5.82", "Ir 9.49 9.49 5.82", "Ir 1.36 9.49 5.82", "Ir 4.07 6.77 5.82", "Ir 6.78 6.77 5.82", "Ir 9.49 6.77 5.82", "Ir 1.36 6.77 5.82"]}, "run_times": ["r²SCAN+rVV10 relaxation of the starting surface in our DFT code, with other functionals' single points (80 atoms): 6,289 s on 16 vCPUs (Intel Xeon).", "r²SCAN+rVV10 relaxations of a gas in our DFT code, with other functionals' single points, 7 runs (1 to 4 atoms): 29 to 1,806 s each on 8 vCPUs (AMD EPYC).", "r²SCAN+rVV10 relaxations with the treatment undone, in our DFT code (80 atoms): 222 s on 32 vCPUs (AMD EPYC).", "r²SCAN+rVV10 relaxations of the surfaces that products leave behind, in our DFT code, with other functionals' single points, 2 runs (79 to 80 atoms): 1,375 to 3,694 s each on 32 vCPUs (AMD EPYC, Intel Xeon).", "basin hopping on the learned potentials PET-MAD-XS and PET-MAD-S (1.6), 2 runs (84 atoms): 1,048 to 1,215 s each on 16 vCPUs (AMD EPYC).", "random changes to structures, with no calculation: 8 s on 4 vCPUs (AMD EPYC).", "relaxations with a learned potential, and not DFT, 2 runs (84 atoms): 1 to 33 s each on one shared H100.", "r²SCAN+rVV10 relaxations of a coverage's candidates in our DFT code, with other functionals' single points, 2 runs (84 atoms): 7,456 to 12,265 s each on 32 vCPUs (Intel Xeon)."]}